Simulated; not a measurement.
{"material": "amorphous SiO₂/largely crystalline HfO₂ with an oxide layer of Mg, at 10.9×10¹⁴ cations/cm²", "family": "thinner and thicker dipole layers between amorphous silica and largely crystalline hafnia", "design": {"dopant": "Mg", "codopant": null, "share": 50, "cations": 12}, "added_cations_1e14_per_cm2": {"Mg": 10.88}, "method": "Learned potentials made this structure. NEP89 quenched the two films, and PET-MAD relaxed them, and then, with every mass set to 25 u, melted the middle of the stack at 5000 K, held it at 3200 K for 4.5 ps, cooled it to 1400 K in 9 ps and then to 100 K, and relaxed it. r²SCAN at 500 eV (PAW, Γ point, dipole correction) then relaxed it for up to 12 steps, towards 0.12 eV/Å. Atoms tagged 0 stayed where the potentials put them, and those tagged 2 moved as one body. The undoped stacks' and crystalline oxides' values were calculated beforehand in the DFT code, with the same PAW files. A threshold shift is the vacuum step of a blank, which is the same stack with a layer of HfO₂, less this stack's. The blank's layer has as many cations as this one. What HSE06 adds to the blank is taken from a blank with eight. No cell was tested for whether bonds still join the silica to the hafnia.", "check_against_measurements": "At this dose the method failed its check. With La, Al and Y, mean shifts from the blank were 0.37 V off, where predicting no shift gives 0.29, though the three came out in the measured order. From the stack with no layer, which wasn't the check's zero, they were 0.20 V off. The measured values were interpolated or scaled from other doses, and the other elements and quantities are unchecked at this one. Measured with Mg alone, in other stacks: −0.2 V (Ritzenthaler et al., ICICDT 2015) and −0.5 V (Sato et al., VLSI Symposium 2008), both at unknown doses.", "limits": "There is no silicon channel, gate metal or fixed charge, and the layer was put at the interface by hand. The potentials have no explicit long-range electrostatics. PET-MAD's energies favour large dipoles more than r²SCAN's do, so it probably exaggerates differences between layers. The slab's free faces can set its gap. The melt's height is fixed by an assumed volume for each oxide, which the added thickness mostly repeats.", "note": "This is one small glass. Its step scatters from glass to glass by 0.6 to 1.2 V, depending on the layer, so only the mean of many is a prediction. A state's shares are as the DFT code divides it among the atoms, and another division would give other shares.", "zero_of_the_shifts": "The blank only adds HfO₂ to HfO₂, which should shift nothing, yet its vacuum step lies 0.41 ± 0.05 V from that of the stack with no layer, for an unknown cause. So the zero of these shifts is unsure by about that much, and those from the blank were mostly more negative than the measured ones.", "threshold_shift_of_all_cells_V": {"mean": -0.498, "standard_error": 0.091, "cells": 128, "mean_from_the_stack_with_no_layer": -0.088}, "r2SCAN": {"vacuum_step_hafnia_less_silica_eV": -1.219, "slab_gap_eV": 4.074, "highest_filled_state_shares": {"Si": 0.0, "O": 0.96, "Hf": 0.04, "Mg": 0.0}, "lowest_empty_state_shares": {"Si": 0.02, "O": 0.51, "Hf": 0.41, "Mg": 0.05}, "threshold_shift_V": -0.896, "largest_force_left_eV_per_angstrom": 0.108, "dopants": {"Mg": {"effective_coordination_number": 4.45, "oxygen_bond_angstrom": 2.038, "share_of_its_oxygens_on_Si": 0.64, "share_of_its_oxygens_on_Hf": 0.58}}, "Si_O_Si_bridges": 35, "oxygens_on_one_Si": 27, "O_O_bonds": 0}, "structure_from_the_learned_potentials": {"cell_angstrom": [10.5, 10.5, 29.0], "elements": "Si O Si O Si O Si Si O O O Si O Si O O O Si O O O O Si O Si O O O O Si O O O O O O Si Si Si Si Si O O O O O Si O O O O O O O O O Si O O O Si Si O O O Si O Si O O Si Si O O Hf Hf O O Hf O Hf O O O O Hf Hf O Hf O Hf O O Hf O O O O O Hf O Hf O O O O Hf O O O O Hf O O Hf O O Hf Hf O O Hf O Hf Hf O Hf O O O Hf O O O Hf O O O O O O Hf Hf O Mg O Mg O O Mg O Mg O O Mg Mg O Mg Mg O O Mg Mg O Mg O Mg O", "tags": "010100001111110111111101100110010010111010000111100000100001010011010010121221122121122112221112211121211111221211112211122212121221221222121222111111111111111111111111", "positions_angstrom": [[3.743, 9.258, 7.47], [1.128, 1.208, 12.734], [0.996, 9.025, 6.628], [2.508, 2.101, 10.423], [5.669, 6.847, 7.636], [3.729, 0.395, 7.684], [1.188, 6.043, 6.309], [9.689, 3.949, 6.078], [7.565, 3.258, 15.564], [5.643, 10.25, 13.992], [3.865, 1.53, 13.35], [8.722, 1.1, 9.512], [9.681, 8.911, 12.201], [2.007, 5.646, 10.442], [6.398, 7.084, 9.061], [9.133, 2.166, 10.674], [9.692, 6.166, 17.756], [5.658, 9.377, 12.617], [0.51, 4.736, 10.161], [8.686, 10.057, 10.033], [5.181, 7.853, 12.984], [4.603, 9.842, 11.504], [3.985, 4.706, 6.43], [8.026, 0.791, 16.525], [1.916, 0.81, 17.368], [5.349, 4.508, 5.505], [6.988, 3.467, 7.338], [4.545, 3.269, 11.486], [10.356, 9.144, 14.591], [10.188, 5.199, 8.743], [9.614, 4.097, 7.705], [8.066, 4.557, 13.416], [8.946, 6.193, 9.028], [3.477, 3.138, 6.669], [1.45, 7.084, 9.936], [4.702, 2.614, 8.751], [4.237, 3.09, 13.096], [8.446, 9.013, 11.21], [3.723, 3.128, 10.047], [4.295, 1.884, 7.366], [8.654, 2.262, 16.215], [2.595, 9.152, 6.321], [4.532, 5.652, 7.681], [8.241, 4.316, 5.372], [0.747, 9.041, 8.239], [3.041, 4.594, 9.729], [2.866, 6.758, 16.663], [7.968, 7.517, 10.946], [6.599, 5.711, 15.378], [8.18, 1.117, 6.334], [0.695, 7.567, 5.962], [9.844, 1.242, 8.344], [0.072, 10.287, 6.14], [0.232, 5.026, 5.492], [1.825, 9.44, 10.912], [2.716, 5.594, 5.905], [6.854, 4.629, 6.187], [5.634, 1.477, 6.554], [7.288, 1.22, 8.745], [0.698, 10.225, 17.553], [9.772, 1.103, 6.692], [6.908, 4.336, 14.512], [5.046, 8.304, 7.133], [3.22, 8.6, 8.863], [2.853, 3.767, 13.691], [7.582, 6.326, 9.914], [6.85, 6.189, 6.697], [1.723, 8.617, 9.507], [0.929, 5.877, 7.92], [10.278, 2.436, 5.894], [0.288, 7.572, 14.79], [7.044, 1.832, 7.249], [6.647, 2.881, 18.288], [2.943, 2.955, 21.615], [3.795, 0.067, 14.819], [1.694, 6.447, 23.201], [5.798, 4.702, 23.625], [5.532, 3.717, 13.878], [0.336, 8.198, 18.054], [0.548, 4.698, 23.628], [1.695, 2.95, 23.201], [4.278, 1.558, 19.914], [8.193, 2.949, 21.616], [9.075, 8.663, 17.085], [9.513, 4.586, 19.855], [9.606, 8.197, 22.097], [6.945, 2.95, 23.202], [2.578, 8.021, 17.784], [2.938, 3.089, 19.503], [0.55, 8.198, 23.622], [4.357, 8.202, 22.097], [5.472, 9.951, 21.812], [4.345, 6.474, 17.679], [5.548, 4.854, 18.411], [2.767, 6.144, 11.792], [0.55, 1.2, 23.624], [8.192, 6.453, 21.615], [8.938, 1.195, 19.868], [2.711, 9.435, 13.559], [4.452, 8.912, 18.16], [2.991, 4.703, 23.573], [8.026, 7.077, 16.414], [0.22, 6.446, 21.812], [5.083, 1.107, 16.161], [4.192, 3.343, 17.89], [1.07, 7.442, 19.678], [5.223, 1.497, 18.071], [9.068, 8.211, 19.735], [0.222, 2.95, 21.811], [2.941, 9.949, 21.614], [0.093, 3.63, 12.854], [9.607, 4.698, 22.098], [9.256, 3.052, 17.572], [4.649, 8.943, 16.12], [1.059, 2.566, 14.235], [9.924, 1.744, 15.287], [8.242, 1.203, 23.573], [1.693, 9.948, 23.198], [8.392, 6.282, 19.528], [1.598, 2.227, 18.145], [4.198, 7.972, 19.92], [9.607, 1.2, 22.098], [5.799, 1.2, 23.627], [6.943, 6.451, 23.2], [8.247, 2.996, 19.504], [2.992, 8.2, 23.572], [2.747, 6.469, 19.486], [2.991, 1.202, 23.566], [3.467, 6.568, 15.187], [8.239, 4.701, 23.57], [4.357, 4.701, 22.098], [6.106, 10.098, 18.506], [8.242, 8.2, 23.573], [8.191, 9.951, 21.616], [0.406, 4.431, 17.683], [5.471, 2.95, 21.813], [2.942, 6.45, 21.615], [5.8, 8.203, 23.624], [1.588, 4.572, 19.504], [0.218, 9.949, 21.812], [6.961, 4.798, 19.825], [4.359, 1.2, 22.096], [6.945, 9.95, 23.202], [5.471, 6.452, 21.81], [2.582, 5.694, 13.668], [1.094, 7.46, 16.173], [3.004, 0.564, 11.669], [3.307, 0.138, 17.947], [7.278, 9.507, 12.293], [3.381, 8.185, 12.018], [0.898, 6.628, 13.667], [0.621, 2.536, 11.201], [6.977, 6.561, 18.066], [7.169, 8.42, 15.242], [6.483, 10.204, 15.841], [9.943, 5.089, 13.986], [7.305, 4.934, 10.586], [8.489, 8.585, 13.765], [9.767, 10.324, 16.122], [4.195, 4.819, 19.936], [2.088, 5.555, 17.419], [0.829, 9.743, 12.782], [8.342, 3.758, 11.639], [9.287, 6.821, 14.826], [5.293, 7.392, 14.889], [2.137, 1.105, 15.755], [7.991, 9.954, 19.62], [0.472, 4.186, 15.651]]}, "structure_after_r2SCAN": {"cell_angstrom": [10.5, 10.5, 29.0], "elements": "Si O Si O Si O Si Si O O O Si O Si O O O Si O O O O Si O Si O O O O Si O O O O O O Si Si Si Si Si O O O O O Si O O O O O O O O O Si O O O Si Si O O O Si O Si O O Si Si O O Hf Hf O O Hf O Hf O O O O Hf Hf O Hf O Hf O O Hf O O O O O Hf O Hf O O O O Hf O O O O Hf O O Hf O O Hf Hf O O Hf O Hf Hf O Hf O O O Hf O O O Hf O O O O O O Hf Hf O Mg O Mg O O Mg O Mg O O Mg Mg O Mg Mg O O Mg Mg O Mg O Mg O", "tags": "010100001111110111111101100110010010111010000111100000100001010011010010121221122121122112221112211121211111221211112211122212121221221222121222111111111111111111111111", "positions_angstrom": [[3.743, 9.258, 7.47], [1.041, 1.088, 12.639], [0.996, 9.025, 6.628], [2.436, 2.048, 10.32], [5.669, 6.847, 7.636], [3.729, 0.395, 7.684], [1.188, 6.043, 6.309], [9.689, 3.949, 6.078], [7.383, 3.064, 15.432], [5.491, 10.104, 13.858], [3.738, 1.364, 13.221], [8.705, 0.986, 9.476], [9.564, 8.895, 12.1], [1.982, 5.576, 10.392], [6.398, 7.084, 9.061], [9.085, 1.99, 10.684], [9.423, 5.978, 17.58], [5.534, 9.256, 12.474], [0.49, 4.718, 10.142], [8.614, 9.902, 9.859], [5.102, 7.718, 12.833], [4.451, 9.712, 11.389], [3.985, 4.706, 6.43], [7.83, 0.598, 16.397], [1.715, 0.605, 17.189], [5.349, 4.508, 5.505], [6.988, 3.467, 7.338], [4.43, 3.201, 11.452], [10.187, 8.954, 14.469], [10.188, 5.199, 8.743], [9.614, 4.097, 7.705], [7.848, 4.404, 13.313], [8.946, 6.193, 9.028], [3.477, 3.138, 6.669], [1.506, 7.059, 9.934], [4.702, 2.614, 8.751], [4.06, 2.935, 13.031], [8.344, 8.932, 11.097], [3.659, 3.083, 9.998], [4.295, 1.884, 7.366], [8.458, 2.059, 16.078], [2.595, 9.152, 6.321], [4.532, 5.652, 7.681], [8.241, 4.316, 5.372], [0.747, 9.041, 8.239], [3.003, 4.545, 9.64], [2.62, 6.579, 16.499], [7.918, 7.384, 10.999], [6.401, 5.517, 15.304], [8.18, 1.117, 6.334], [0.695, 7.567, 5.962], [9.844, 1.242, 8.344], [0.072, 10.287, 6.14], [0.232, 5.026, 5.492], [1.716, 9.426, 10.858], [2.716, 5.594, 5.905], [6.854, 4.629, 6.187], [5.634, 1.477, 6.554], [7.288, 1.22, 8.745], [0.5, 10.024, 17.362], [9.772, 1.103, 6.692], [6.713, 4.159, 14.421], [5.046, 8.304, 7.133], [3.22, 8.6, 8.863], [2.651, 3.578, 13.598], [7.561, 6.248, 9.892], [6.85, 6.189, 6.697], [1.715, 8.592, 9.481], [0.929, 5.877, 7.92], [10.278, 2.436, 5.894], [0.086, 7.381, 14.629], [7.044, 1.832, 7.249], [6.412, 2.664, 18.115], [2.637, 2.75, 21.429], [3.635, -0.102, 14.693], [1.388, 6.242, 23.015], [5.491, 4.496, 23.439], [5.312, 3.559, 13.859], [0.109, 8.022, 17.886], [0.242, 4.493, 23.442], [1.389, 2.744, 23.015], [3.992, 1.344, 19.734], [7.886, 2.744, 21.43], [8.856, 8.5, 16.935], [9.24, 4.4, 19.676], [9.3, 7.992, 21.911], [6.638, 2.744, 23.016], [2.347, 7.846, 17.616], [2.688, 2.883, 19.317], [0.244, 7.993, 23.436], [4.051, 7.996, 21.911], [5.165, 9.746, 21.626], [4.114, 6.305, 17.5], [5.287, 4.656, 18.211], [2.723, 5.994, 11.767], [0.243, 0.995, 23.438], [7.885, 6.247, 21.429], [8.674, 0.997, 19.697], [2.554, 9.209, 13.491], [4.251, 8.666, 17.981], [2.684, 4.498, 23.388], [7.806, 6.911, 16.272], [-0.086, 6.241, 21.626], [4.902, 0.93, 16.008], [3.955, 3.136, 17.712], [0.804, 7.205, 19.489], [4.99, 1.281, 17.916], [8.822, 8.024, 19.579], [-0.084, 2.745, 21.625], [2.635, 9.744, 21.428], [-0.12, 3.467, 12.746], [9.301, 4.492, 21.912], [9.05, 2.853, 17.427], [4.481, 8.753, 15.95], [0.862, 2.413, 14.148], [9.721, 1.552, 15.145], [7.935, 0.998, 23.387], [1.387, 9.743, 23.013], [8.125, 6.112, 19.351], [1.379, 1.998, 17.98], [3.93, 7.764, 19.752], [9.301, 0.995, 21.912], [5.493, 0.994, 23.441], [6.637, 6.245, 23.014], [7.997, 2.798, 19.321], [2.685, 7.994, 23.386], [2.494, 6.267, 19.312], [2.685, 0.996, 23.381], [3.257, 6.404, 15.036], [7.932, 4.496, 23.384], [4.051, 4.496, 21.912], [5.877, 9.897, 18.34], [7.936, 7.995, 23.388], [7.885, 9.746, 21.43], [0.155, 4.269, 17.564], [5.164, 2.745, 21.627], [2.636, 6.245, 21.429], [5.494, 7.997, 23.438], [1.316, 4.354, 19.332], [-0.088, 9.744, 21.626], [6.703, 4.609, 19.598], [4.053, 0.994, 21.91], [6.639, 9.745, 23.016], [5.164, 6.247, 21.624], [2.36, 5.497, 13.577], [0.876, 7.228, 16.018], [2.904, 0.47, 11.526], [3.112, -0.076, 17.727], [7.136, 9.451, 12.114], [3.266, 8.03, 11.968], [0.683, 6.438, 13.497], [0.55, 2.398, 11.134], [6.712, 6.483, 17.925], [6.984, 8.239, 15.067], [6.302, 10.014, 15.704], [9.729, 4.913, 13.879], [7.306, 4.814, 10.479], [8.306, 8.367, 13.588], [9.551, 10.128, 15.96], [3.934, 4.617, 19.743], [1.869, 5.363, 17.274], [0.722, 9.638, 12.709], [8.285, 3.605, 11.572], [9.083, 6.648, 14.681], [5.101, 7.218, 14.731], [1.94, 0.94, 15.584], [7.739, 9.757, 19.424], [0.26, 4.017, 15.516]]}, "run_times": ["melt and quench of 2 cells with the learned potential PET-MAD, 64 runs (168 atoms): 2,048 to 5,435 s each on 4 vCPUs (AMD EPYC, Intel Xeon).", "r²SCAN relaxation, 128 runs (168 atoms): 111 to 1,016 s each on 16 vCPUs (AMD EPYC, Intel Xeon).", "HSE06 single point, 4 runs (168 atoms): 385 to 671 s each on 16 vCPUs (AMD EPYC, Intel Xeon)."]}